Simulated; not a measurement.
{"formula": "ZrGeO4", "space_group": "I4_1/a", "property": "electric field gradients and quadrupole couplings", "method": {"name": "r²SCAN", "program": "dft", "known_error": "In our tests on 74 crystals, 83 quadrupole couplings of various elements lay typically 10% from the measured ones, and within 25% four times in five, though small ones can be far off."}, "notes": ["The gradients are for atoms at rest. Vzz is the tensor's principal value of largest size. A coupling is the size of eQVzz/h, for the isotope's tabulated quadrupole moment Q (Stone, IAEA, INDC(NDS)-0833, 2021).", "The remaining notes are on the crystal's structure and ground state.", "The gap in r²SCAN is typically 20 to 30% too narrow, by our tests."], "structure": {"origin_choice": 2, "cell": {"a": 4.873, "c": 10.594}, "sites": [["Zr", "4a", 0, 0.25, 0.125], ["Ge", "4b", 0, 0.25, 0.625], ["O", "16f", 0.1721, 0.0165, 0.2934]], "relaxed_in": "r²SCAN", "starting_structure": "a measured one from the Crystallography Open Database"}, "values": {"sites": {"Zr": {"Vzz_1e21_V_per_m2": 1.23, "asymmetry": 0.0, "isotope": "91Zr", "quadrupole_coupling_size_MHz": 5.22, "highest_NQR_line_MHz": 1.57}, "Ge": {"Vzz_1e21_V_per_m2": 8.02, "asymmetry": 0.0, "isotope": "73Ge", "quadrupole_coupling_size_MHz": 38.0, "highest_NQR_line_MHz": 6.33}, "O": {"Vzz_1e21_V_per_m2": 9.14, "asymmetry": 0.53, "Vzz_axis": "towards a neighbouring Ge", "isotope": "17O", "quadrupole_coupling_size_MHz": 5.66, "highest_NQR_line_MHz": 1.62}}}, "ground_state": {"method": "r²SCAN", "program": "dft", "energy_above_hull_meV_per_atom": 0, "magnetic_order": "none"}, "notes_on_the_results": {"notes": ["By Löwdin's projections, O's p orbital along the axis of Vzz holds 1.54 electrons, and the two across it 1.75 each on average. These counts move charge from anions to cations, so they compare only between sites with like neighbours, and to about 0.03 electron. They can explain a change of tens of percent in a gradient, but no smaller one."]}, "run_times": {"this_property": ["r²SCAN single point with electric field gradients (12 atoms, 288 k-points): 5 s on 4 vCPUs (AMD EPYC).", "r²SCAN single point (12 atoms, 288 k-points): 6 s on 4 vCPUs (AMD EPYC).", "Together these used 44 vCPU-seconds."]}}